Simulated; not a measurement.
{"material": "amorphous SiO₂/largely crystalline HfO₂ with an oxide layer of 75% Rb and 25% Y", "family": "dipole layers between amorphous silica and largely crystalline hafnia", "design": {"dopant": "Rb", "codopant": "Y", "share": 25}, "added_cations_1e14_per_cm2": {"Rb": 5.44, "Y": 1.81}, "method": "Learned potentials made this structure. NEP89 quenched the two films, and PET-MAD relaxed them, and then, with every mass set to 25 u, melted the middle of the stack at 5000 K, held it at 3200 K for 4.5 ps, cooled it to 1400 K in 9 ps and then to 100 K, and relaxed it. r²SCAN at 500 eV (PAW, Γ point, dipole correction) then relaxed it for up to 12 steps, towards 0.12 eV/Å. Atoms tagged 0 stayed where the potentials put them, and those tagged 2 moved as one body. The undoped stacks' and crystalline oxides' values were calculated beforehand in the DFT code, with the same PAW files. A threshold shift is the vacuum step of a blank, which is the same stack with a layer of HfO₂, less this stack's.", "check_against_measurements": "This method missed its check: for six elements, differences between mean shifts were 0.32 V off, where 0.25 was allowed and predicting no change gives 0.44. That supports a large change's direction, and not its size. The other quantities are unchecked. No measured shift was compared for Rb. Measured with Y alone, in other stacks: −0.14 V for 0.1 nm of its oxide, and −0.22 V for 0.7 nm (Zheng et al., IEEE Transactions on Electron Devices, 2022).", "limits": "There is no silicon channel, gate metal or fixed charge, and the layer was put at the interface by hand. The potentials have no explicit long-range electrostatics. PET-MAD's energies favour large dipoles more than r²SCAN's do, so it probably exaggerates differences between layers. The slab's free faces can set its gap. The melt's height is fixed by an assumed volume for each oxide, which the added thickness mostly repeats.", "note": "This is one small glass. Its step scatters from glass to glass by 0.6 to 1.2 V, depending on the layer, so only the mean of many is a prediction. A state's shares are as the DFT code divides it among the atoms, and another division would give other shares.", "zero_of_the_shifts": "The blank only adds HfO₂ to HfO₂, which should shift nothing, yet its vacuum step lies 0.26 ± 0.05 V from that of the stack with no layer, for an unknown cause. So the zero of these shifts is unsure by about that much, and those from the blank were mostly more negative than the measured ones.", "threshold_shift_of_all_cells_V": {"mean": -1.668, "standard_error": 0.107, "cells": 122, "mean_from_the_stack_with_no_layer": -1.406}, "r2SCAN": {"vacuum_step_hafnia_less_silica_eV": 0.233, "slab_gap_eV": 3.213, "highest_filled_state_shares": {"O": 0.94, "Si": 0.0, "Hf": 0.05, "Rb": 0.01, "Y": 0.0}, "lowest_empty_state_shares": {"O": 0.68, "Si": 0.21, "Hf": 0.02, "Rb": 0.07, "Y": 0.02}, "threshold_shift_V": -1.288, "largest_force_left_eV_per_angstrom": 0.107, "dopants": {"Rb": {"effective_coordination_number": 6.26, "oxygen_bond_angstrom": 2.911, "share_of_its_oxygens_on_Si": 0.48, "share_of_its_oxygens_on_Hf": 0.58}, "Y": {"effective_coordination_number": 4.44, "oxygen_bond_angstrom": 2.182, "share_of_its_oxygens_on_Si": 0.5, "share_of_its_oxygens_on_Hf": 0.5}}, "Si_O_Si_bridges": 44, "oxygens_on_one_Si": 8, "O_O_bonds": 0}, "structure_from_the_learned_potentials": {"cell_angstrom": [10.5, 10.5, 29.0], "elements": "O Si O O O Si Si Si Si O O Si O O Si O O Si O O O Si O O O O O Si Si Si O O O O O Si O Si O Si O O O Si Si O O O Si Si O O Si O Si O O O O O O Si O O Si O O O O O O Si Hf O O Hf O Hf O Hf O O Hf O Hf O O O O O Hf Hf Hf O O Hf O O O Hf O Hf O Hf O O O O Hf Hf Hf Hf O Hf O O O Hf O O O O O Hf O Hf O O O O Hf O O O O Hf O O O O O Hf O O O Rb O Rb Rb Y O Y Rb Rb Rb O O O", "tags": "00010110100001111010110111100011010001011100000110011110100001100101011122221121112222111111222122112222111122111222211221212211111221112122221111111111111111", "positions_angstrom": [[9.705, 2.914, 5.14], [5.353, 4.503, 6.551], [2.316, 9.972, 5.665], [5.865, 3.831, 10.512], [0.91, 6.389, 7.481], [9.708, 4.485, 10.76], [5.42, 0.039, 11.522], [0.956, 6.766, 5.882], [1.779, 6.935, 11.685], [6.154, 0.969, 7.746], [7.594, 1.298, 5.578], [10.492, 2.656, 8.29], [0.578, 3.699, 7.195], [7.999, 8.269, 10.394], [4.756, 2.67, 10.719], [1.479, 7.054, 10.037], [2.285, 10.085, 10.004], [9.18, 1.547, 5.917], [5.397, 10.131, 9.953], [6.654, 5.392, 6.172], [2.024, 4.702, 15.49], [2.484, 9.812, 11.589], [1.204, 1.643, 8.668], [1.195, 10.476, 12.356], [8.741, 4.254, 12.004], [3.342, 3.242, 11.309], [3.732, 4.798, 17.716], [7.882, 5.614, 7.177], [3.874, 9.891, 6.202], [2.011, 6.292, 8.666], [0.696, 6.689, 12.826], [6.563, 6.202, 9.92], [5.508, 2.968, 6.034], [2.908, 5.714, 11.707], [10.183, 0.298, 5.567], [0.75, 9.684, 6.13], [4.953, 0.424, 5.499], [8.027, 6.907, 9.539], [9.308, 1.839, 7.515], [2.329, 4.453, 10.846], [10.251, 0.02, 10.159], [0.79, 4.312, 11.356], [0.666, 5.363, 5.058], [6.073, 1.426, 6.181], [3.725, 6.947, 6.364], [9.153, 5.271, 6.332], [5.13, 4.514, 8.172], [2.338, 4.776, 9.255], [2.591, 3.983, 16.838], [10.303, 4.247, 5.874], [4.221, 5.457, 5.906], [9.82, 3.366, 9.572], [0.998, 0.081, 9.108], [9.282, 9.374, 12.364], [6.3, 4.749, 9.255], [3.804, 10.355, 7.766], [9.464, 1.467, 12.379], [2.442, 7.147, 5.428], [4.506, 8.368, 6.127], [0.769, 9.697, 7.764], [0.193, 8.203, 5.664], [7.876, 8.603, 12.01], [6.638, 9.771, 12.214], [7.91, 7.113, 7.828], [4.909, 0.551, 8.715], [2.62, 8.277, 12.017], [7.689, 4.542, 8.398], [4.329, 1.911, 9.377], [3.37, 6.848, 7.96], [5.6, 1.672, 11.712], [9.276, 5.936, 10.031], [10.103, 0.161, 11.788], [0.97, 6.644, 23.503], [0.962, 2.642, 21.935], [0.97, 5.167, 22.119], [4.468, 1.39, 23.516], [8.164, 1.139, 18.135], [1.176, 7.838, 19.769], [2.72, 5.493, 23.935], [1.114, 2.744, 19.74], [10.274, 0.451, 16.596], [8.291, 6.152, 18.779], [6.218, 4.053, 22.409], [6.22, 0.242, 23.942], [0.967, 1.387, 23.515], [7.966, 10.42, 22.121], [7.995, 9.028, 18.211], [0.061, 1.118, 19.466], [2.653, 9.19, 20.341], [3.116, 6.9, 19.496], [5.48, 2.39, 16.182], [4.49, 8.472, 19.678], [7.969, 6.643, 23.506], [4.465, 7.891, 21.928], [0.968, 10.422, 22.114], [9.11, 2.046, 16.424], [2.717, 2.684, 23.89], [7.964, 2.643, 21.93], [0.753, 8.809, 18.09], [9.788, 10.134, 18.449], [6.221, 7.933, 23.883], [7.968, 1.392, 23.514], [4.469, 10.418, 22.126], [2.718, 4.051, 22.414], [7.681, 1.467, 15.283], [9.919, 6.044, 16.265], [4.573, 0.119, 19.248], [5.543, 0.472, 16.524], [6.218, 9.305, 22.411], [9.717, 9.308, 22.4], [6.361, 10.402, 18.334], [4.661, 2.028, 19.871], [6.023, 3.901, 20.267], [4.469, 6.638, 23.51], [2.712, 7.936, 23.88], [9.711, 2.687, 23.892], [7.964, 7.893, 21.921], [9.848, 5.2, 18.069], [2.854, 4.077, 20.357], [9.719, 5.498, 23.933], [4.468, 5.167, 22.12], [5.289, 8.632, 17.87], [9.719, 7.938, 23.87], [4.271, 5.315, 19.592], [4.465, 2.639, 21.93], [2.717, 9.304, 22.406], [3.446, 2.664, 16.264], [2.769, 1.809, 19.299], [9.626, 3.695, 20.113], [6.348, 9.141, 20.324], [7.76, 7.726, 19.802], [9.72, 0.243, 23.931], [6.219, 5.492, 23.934], [9.683, 8.798, 20.223], [5.781, 6.681, 19.715], [7.738, 2.823, 19.52], [2.714, 0.241, 23.934], [6.163, 3.537, 14.668], [7.968, 5.17, 22.118], [0.971, 7.892, 21.917], [6.215, 2.684, 23.884], [9.716, 4.055, 22.414], [5.772, 2.746, 18.106], [0.571, 6.047, 19.318], [9.696, 3.27, 14.839], [6.969, 9.194, 15.164], [3.906, 10.398, 12.137], [6.4, 5.978, 16.8], [0.131, 8.682, 14.988], [0.179, 5.205, 14.509], [6.592, 1.265, 20.054], [8.001, 2.742, 13.47], [2.747, 0.018, 17.237], [5.604, 5.686, 12.774], [1.947, 2.239, 13.839], [7.571, 7.476, 13.047], [1.211, 3.653, 17.78], [8.556, 3.596, 17.675]]}, "structure_after_r2SCAN": {"cell_angstrom": [10.5, 10.5, 29.0], "elements": "O Si O O O Si Si Si Si O O Si O O Si O O Si O O O Si O O O O O Si Si Si O O O O O Si O Si O Si O O O Si Si O O O Si Si O O Si O Si O O O O O O Si O O Si O O O O O O Si Hf O O Hf O Hf O Hf O O Hf O Hf O O O O O Hf Hf Hf O O Hf O O O Hf O Hf O Hf O O O O Hf Hf Hf Hf O Hf O O O Hf O O O O O Hf O Hf O O O O Hf O O O O Hf O O O O O Hf O O O Rb O Rb Rb Y O Y Rb Rb Rb O O O", "tags": "00010110100001111010110111100011010001011100000110011110100001100101011122221121112222111111222122112222111122111222211221212211111221112122221111111111111111", "positions_angstrom": [[9.705, 2.914, 5.14], [5.353, 4.503, 6.551], [2.316, 9.972, 5.665], [5.844, 3.878, 10.517], [0.91, 6.389, 7.481], [9.737, 4.6, 10.648], [5.421, 0.066, 11.507], [0.956, 6.766, 5.882], [1.829, 7.065, 11.557], [6.154, 0.969, 7.746], [7.594, 1.298, 5.578], [10.492, 2.656, 8.29], [0.578, 3.699, 7.195], [8.021, 8.325, 10.342], [4.756, 2.7, 10.72], [1.526, 7.174, 9.94], [2.321, 10.137, 9.97], [9.18, 1.547, 5.917], [5.378, 10.122, 9.944], [6.654, 5.392, 6.172], [2.14, 5.0, 14.952], [2.514, 9.87, 11.554], [1.204, 1.643, 8.668], [1.184, 10.448, 12.3], [8.686, 4.461, 11.803], [3.331, 3.274, 11.289], [3.954, 5.16, 17.097], [7.882, 5.614, 7.177], [3.874, 9.891, 6.202], [2.011, 6.292, 8.666], [0.622, 6.957, 12.559], [6.602, 6.231, 9.905], [5.508, 2.968, 6.034], [2.88, 5.786, 11.638], [10.183, 0.298, 5.567], [0.75, 9.684, 6.13], [4.953, 0.424, 5.499], [8.055, 6.955, 9.511], [9.308, 1.839, 7.515], [2.317, 4.486, 10.853], [10.253, -0.043, 10.105], [0.771, 4.387, 11.349], [0.666, 5.363, 5.058], [6.073, 1.426, 6.181], [3.725, 6.947, 6.364], [9.153, 5.271, 6.332], [5.13, 4.514, 8.172], [2.303, 4.786, 9.255], [2.77, 4.328, 16.296], [10.303, 4.247, 5.874], [4.221, 5.457, 5.906], [9.851, 3.416, 9.535], [1.011, 0.079, 9.097], [9.232, 9.458, 12.35], [6.304, 4.777, 9.262], [3.804, 10.355, 7.766], [9.508, 1.554, 12.171], [2.442, 7.147, 5.428], [4.506, 8.368, 6.127], [0.769, 9.697, 7.764], [0.193, 8.203, 5.664], [7.88, 8.621, 11.961], [6.61, 9.749, 12.171], [7.91, 7.113, 7.828], [4.909, 0.551, 8.715], [2.772, 8.331, 11.92], [7.689, 4.542, 8.398], [4.344, 1.92, 9.378], [3.37, 6.848, 7.96], [5.656, 1.695, 11.66], [9.372, 6.031, 9.876], [10.1, 0.177, 11.723], [1.241, 7.072, 22.935], [1.233, 3.069, 21.367], [1.241, 5.595, 21.551], [4.739, 1.818, 22.947], [8.378, 1.466, 17.744], [1.442, 8.215, 19.23], [2.991, 5.921, 23.367], [1.381, 3.099, 19.209], [10.427, 0.806, 16.068], [8.547, 6.512, 18.333], [6.489, 4.481, 21.841], [6.491, 0.669, 23.374], [1.238, 1.814, 22.947], [8.237, 10.848, 21.553], [8.241, 9.39, 17.666], [0.273, 1.515, 18.938], [2.898, 9.573, 19.768], [3.371, 7.273, 18.894], [5.582, 2.642, 15.677], [4.738, 8.836, 19.128], [8.24, 7.07, 22.938], [4.736, 8.318, 21.36], [1.239, 10.85, 21.546], [9.211, 2.375, 16.027], [2.988, 3.111, 23.321], [8.234, 3.071, 21.361], [0.979, 9.164, 17.543], [10.018, 10.49, 17.961], [6.492, 8.361, 23.315], [8.238, 1.819, 22.945], [4.74, 10.846, 21.558], [2.989, 4.479, 21.845], [7.691, 1.805, 14.999], [10.021, 6.288, 15.851], [4.788, 0.477, 18.714], [5.616, 0.739, 16.005], [6.489, 9.732, 21.843], [9.988, 9.735, 21.831], [6.558, 10.784, 17.823], [4.874, 2.4, 19.351], [6.292, 4.296, 19.678], [4.74, 7.065, 22.942], [2.983, 8.364, 23.312], [9.982, 3.115, 23.323], [8.235, 8.32, 21.352], [10.08, 5.508, 17.698], [3.161, 4.442, 19.772], [9.99, 5.926, 23.365], [4.738, 5.594, 21.552], [5.556, 8.967, 17.332], [9.99, 8.366, 23.302], [4.534, 5.699, 18.975], [4.736, 3.067, 21.362], [2.988, 9.732, 21.837], [3.556, 2.965, 15.764], [2.989, 2.141, 18.76], [9.901, 4.119, 19.577], [6.601, 9.545, 19.754], [7.994, 8.115, 19.263], [9.99, 0.671, 23.363], [6.49, 5.919, 23.366], [9.946, 9.197, 19.675], [6.038, 7.059, 19.179], [7.973, 3.161, 19.085], [2.985, 0.669, 23.366], [6.184, 3.78, 14.13], [8.239, 5.598, 21.55], [1.242, 8.32, 21.349], [6.486, 3.112, 23.316], [9.987, 4.483, 21.846], [5.947, 2.988, 17.573], [0.871, 6.414, 18.813], [9.73, 3.492, 14.401], [7.313, 9.429, 14.96], [3.897, 10.522, 12.113], [6.86, 6.167, 16.223], [0.515, 8.783, 14.873], [0.192, 5.407, 14.11], [6.769, 1.64, 19.605], [7.962, 2.898, 13.116], [2.952, 0.344, 16.751], [5.401, 5.975, 12.777], [1.733, 2.245, 13.769], [7.607, 7.46, 12.959], [1.422, 4.014, 17.27], [8.718, 3.947, 17.238]]}, "run_times": ["melt and quench of 2 cells with the learned potential PET-MAD, 64 runs (158 atoms): 3,027 to 5,849 s each on 4 vCPUs (AMD EPYC).", "r²SCAN relaxation, 123 runs (158 atoms): 144 to 1,060 s each on 16 vCPUs (AMD EPYC, Intel Xeon).", "HSE06 single point, 4 runs (158 atoms): 428 to 952 s each on 16 vCPUs (AMD EPYC, Intel Xeon)."]}